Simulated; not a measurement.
{"formula": "LaMo2Ge2C", "space_group": "P4/mmm", "property": "plasma frequency and Fermi velocity", "method": {"name": "r²SCAN", "program": "The DFT code and BoltzTraP2 26.3.1", "known_error": "In our tests on 28 metals, its plasma frequencies missed the measured ones by 13% in the median and were mostly too high, most of all in the magnets Fe and FeSn, at 1.7 and 2.6 times the measured."}, "notes": ["BoltzTraP2 interpolated the bands from 189 irreducible k-points. The sums over the Fermi surface are at 300 K, without spin–orbit coupling. The plasma frequency is Drude's, unscreened. All electrons are taken to have one mean free path λ, which isn't calculated. Correlations that make electrons heavier are left out."], "values": {"plasma_frequency_eV": 3.53, "rms_fermi_velocity_1e5_m_per_s": 4.24, "resistivity_times_mean_free_path_1e-16_ohm_m2": 18.2, "lowest_plasma_frequency_eV": 3.02, "highest_plasma_frequency_eV": 3.75, "resistivity_times_mean_free_path_along_best_axis_1e-16_ohm_m2": 16.6, "resistivity_times_mean_free_path_along_worst_axis_1e-16_ohm_m2": 22.4}, "structure": {"cell": {"a": 4.257, "c": 5.628}, "sites": [["La", "1a", 0, 0, 0], ["Mo", "2e", 0, 0.5, 0.5], ["Ge", "2h", 0.5, 0.5, 0.2231], ["C", "1b", 0, 0, 0.5]], "relaxed_in": "r²SCAN", "starting_structure": "a calculated one from the Alexandria database"}, "ground_state": {"method": "r²SCAN", "program": "dft", "energy_above_hull_meV_per_atom": 11, "magnetic_order": "none"}, "notes_on_the_results": {"notes": ["The plasma frequency is 3.75 eV in the ab plane and 3.02 along c, with a root mean square of 3.53. On their own k-mesh, these sums have 0.45 states per eV and atom at the Fermi level.", "The resistivity times λ is 16.6 × 10⁻¹⁶ Ω m² in the ab plane and 22.4 along c, with a harmonic mean of 18.2."]}, "run_times": {"this_property": ["r²SCAN single point with band energies, 3 runs (6 atoms, 567 k-points): from 9 s (bands at 189 k-points) to 22 s (bands at 320 k-points) on 4 vCPUs (AMD EPYC), summing to 43 s.", "BoltzTraP2, band interpolation and Boltzmann transport, 2 runs (6 atoms, 5 bands): 3 s (84 irreducible k-points) and 4 s (189 irreducible k-points) on 4 vCPUs (AMD EPYC).", "Together these used 3.3 vCPU-minutes."]}}